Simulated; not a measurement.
{"formula": "Pd3P2Se6S2", "space_group": "P-3m1", "property": "spin–orbit splittings at the band edges", "method": {"name": "r²SCAN with spin–orbit coupling", "program": "dft", "known_error": "In our tests on 11 semiconductors with no atom heavier than tellurium, r²SCAN's split-off energies were typically 5% under the measured ones (in Carrier and Wei, arXiv:cond-mat/0403409), while its gaps are usually too narrow, and its spin splittings have had only one test against measurement (Sakano et al., arXiv:1205.3005)."}, "notes": ["The bands, and so the gap, were made self-consistent with spin–orbit coupling, with no atom moved.", "The crystal has an inversion, which with time reversal keeps every level twofold, so no band's spins are split.", "Coordinates of k are in the reciprocal axes of the conventional cell.", "The remaining notes are on the crystal's structure and ground state.", "The gap in r²SCAN+rVV10 is typically 20 to 30% too narrow, by our tests."], "values": {"r²SCAN_gap_without_the_coupling_eV": 1.45, "r²SCAN_gap_with_the_coupling_eV": 1.36, "valence_top_at": "A", "conduction_bottom_at": "near k = (0, 0, 0.29)", "valence_spin_splitting_meV": 0, "valence_spin_splitting_coefficient_α_eV_Å": 0, "conduction_spin_splitting_meV": 0, "conduction_spin_splitting_coefficient_α_eV_Å": 0}, "structure": {"cell": {"a": 7.149, "c": 7.353}, "sites": [["Pd", "3e", 0.5, 0, 0], ["P", "2d", "1/3", "2/3", 0.35], ["Se", "6i", 0.175, 0.825, 0.1923], ["S", "2d", "1/3", "2/3", 0.6109]], "relaxed_in": "r²SCAN+rVV10", "starting_structure": "a calculated one, made by putting other elements into a structure from the Materials Project or the Crystallography Open Database and relaxing it with the learned potential PET-OMat"}, "ground_state": {"method": "r²SCAN+rVV10", "program": "dft", "energy_above_hull_meV_per_atom": 13, "magnetic_order": "none"}, "notes_on_the_results": {"notes": ["Without the coupling, neither edge is a threefold level that lies clear of the other bands, so no split-off energy is given."]}, "run_times": {"this_property": ["r²SCAN single point, 2 runs (13 atoms): 6 s (36 k-points) and 25 s (135 k-points) on 4 vCPUs (Intel Xeon).", "r²SCAN single point with band energies, 2 runs (13 atoms, 36 k-points): 6 s (bands at 7 k-points) and 10 s (bands at 39 k-points) on 4 vCPUs (AMD EPYC 9R45).", "r²SCAN single point with band energies (13 atoms, 36 k-points, bands at 18 k-points): 3 s on one H100 GPU.", "r²SCAN+SOC single point with band energies (13 atoms, 36 k-points, with a search for the band edges over many further k-points): 18 s on 16 vCPUs (AMD EPYC).", "Together these used 7.9 vCPU-minutes and 3 s of an H100."]}}